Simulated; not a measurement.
{"formula": "ZrCrFe", "space_group": "Amm2", "property": "relaxed structure and formation energy", "method": {"name": "r²SCAN", "program": "dft", "known_error": "On magnetic metals in our tests, it missed measured formation enthalpies by 0.08 eV per atom and volumes by 2% on average. Its competing phases and elements may have used any of our builds. Put on one zero, their energies agreed within 0.13 meV per atom in nine of ten, but about one magnetic run in fifty ended in another state."}, "notes": ["A learned potential took the relaxation's first steps, and DFT finished it. No distortion of lower symmetry was looked for, except any that an order of spins or orbitals brings, so the crystal may be unstable against one.", "The hull is built from a list of measured and predicted phases of these elements, in the same method. Most of those were relaxed by a learned potential and then loosely by DFT, which in a few left the potential's cell as it was.", "In our tests the cohesive energies of 22 transition metals missed by 0.4 eV per atom on average, and a compound carries its elements' errors in proportion.", "The states at the Fermi level are averaged over about 0.1 eV.", "A label such as Zr1 counts that element's sites, in the structure's order.", "The relaxed crystal is itself among the listed phases, one from the Materials Project.", "r²SCAN puts the magnetic metals Cr, Fe and Co too low in energy beside many of their compounds, so one that has been made can seem unstable, most of all where that element is among its competing phases. In our tests, the formation energies of CoSb, Co₂P, Zr₂Co, HfCo₂, FeGe, FeSi and Cr₃Si lay about 0.1 to 0.2 eV per atom above measured ones, but those of Pt's alloys with Cr or Fe (CrPt₃, FePt, FePt₃ and Fe₃Pt) lay about as far below.", "A non-collinear magnetic order, of which none was calculated, may be lower.", "r²SCAN can give a metal moments that are too large, or that the real one lacks, and can choose the wrong order."], "caution": "Some of these results are doubtful; see the notes after them.", "structure": {"cell": {"a": 8.407, "b": 5.024, "c": 8.805}, "sites": [["Zr", "4c", 0.1907, 0, 0], ["Zr", "4c", 0.3176, 0, 0.3329], ["Cr", "4c", 0.2508, 0, 0.6637], ["Cr", "4d", 0, 0.2456, 0.2527], ["Fe", "2a", 0, 0, 0.4996], ["Fe", "2b", 0.5, 0, 0.8344], ["Fe", "4e", 0.5, 0.2466, 0.0811]], "relaxed_in": "r²SCAN", "before_relaxation": {"source": "a calculated one from the Alexandria database", "space_group": "Amm2", "cell": {"a": 8.064, "b": 4.995, "c": 8.747}, "sites": [["Zr", "4c", 0.19, 0, 0], ["Zr", "4c", 0.3137, 0, 0.3326], ["Cr", "4c", 0.2454, 0, 0.6661], ["Cr", "4d", 0, 0.2457, 0.2517], ["Fe", "2a", 0, 0, 0.4961], ["Fe", "2b", 0.5, 0, 0.8348], ["Fe", "4e", 0.5, 0.2494, 0.0833]]}}, "values": {"formation_energy_eV_per_atom": 0.02, "energy_above_hull_meV_per_atom": 119, "cohesive_energy_eV_per_atom": 4.59, "band_gap_eV": 0.0, "states_at_fermi_level_per_eV_per_atom": 0.75, "unenhanced_sommerfeld_coefficient_mJ_per_K2_per_mol_of_atoms": 1.77, "density_g_per_cm3": 7.11, "volume_Å3_per_atom": 15.49, "magnetic_order": "ferrimagnetic", "kind_of_order_is_decided_in_this_method": false, "net_moment_μB_per_formula_unit": 0.83, "dimensions_of_bonding": 3, "is_polar": true, "nearest_neighbours_Å": {"Cr–Cr": 2.47, "Fe–Fe": 2.48, "Cr–Fe": 2.5, "Zr–Cr": 2.94, "Zr–Fe": 2.94}, "neighbours": {"Zr1": "7 Cr at 2.94 to 3.01 Å, 5 Fe (2 at 2.97 and 3 at 2.98 Å) and 4 Zr (2 at 3.10, 1 at 3.12 and 1 at 3.21 Å)", "Zr2": "7 Fe at 2.94 to 3.05 Å, 5 Cr (3 at 2.97 and 2 at 3.03 Å) and 4 Zr (1 at 3.07, 2 at 3.10 and 1 at 3.12 Å)", "Cr1": "4 Fe (3 at 2.56 and 1 at 2.58 Å), 2 Cr at 2.59 Å and 6 Zr (2 at 2.94, 3 at 2.97 and 1 at 3.00 Å) [icosahedron]", "Cr2": "4 Cr (1 at 2.47, 1 at 2.56 and 2 at 2.59 Å), 2 Fe at 2.50 and 2.57 Å and 6 Zr (2 at 2.99, 2 at 3.01 and 2 at 3.03 Å) [icosahedron]", "Fe1": "6 Cr (2 at 2.50, 2 at 2.56 and 2 at 2.57 Å) and 6 Zr (4 at 2.98 and 2 at 3.05 Å) [icosahedron]", "Fe2 and Fe3": "4 Fe at 2.48 to 2.57 Å, 2 Cr at 2.56 to 2.58 Å and 6 Zr at 2.94 to 2.98 Å [icosahedron]"}, "lowest_mixture_of_other_formulas": [{"formula": "ZrFe2", "space_group": "Fd-3m", "share_of_atoms": 0.5, "formation_energy_eV_per_atom": -0.199, "structure_is_from": "the Materials Project"}, {"formula": "Cr", "share_of_atoms": 0.333}, {"formula": "Zr", "share_of_atoms": 0.167}], "energy_above_that_mixture_meV_per_atom": 119}, "notes_on_the_results": {"notes": ["The formation energy is relative to ω-Zr (lower in r²SCAN than its usual form), antiferromagnetic bcc Cr and ferromagnetic bcc Fe.", "Another structure of this formula, one from the Materials Project in space group Amm2 too, lies 3 meV per atom above the crystal, which counts as a tie, and has nearly the same volume.", "The magnetic order is undecided, since the lowest states are too close to rank with confidence.", "In its magnetic order, a distortion strains the crystal by up to 2.1% and shifts atoms by up to 0.06 Å, which is averaged out in the structure that is given."]}, "run_times": {"relaxation_and_ground_state": ["The learned potential PET-OMat, first guess at the structure, which DFT may not use (12 atoms): 9 s on 4 vCPUs (AMD EPYC).", "r²SCAN single point (12 atoms, 75 k-points, spin-polarised): 3.0 min on 4 vCPUs (Intel Xeon).", "r²SCAN single point, 8 runs (12 atoms, 256 k-points, spin-polarised, light settings): 52 s to 21 min each on 16 vCPUs (Intel Xeon), summing to 69 min.", "r²SCAN relaxation, 8 runs (spin-polarised): from 36 s (12 atoms, 240 k-points, 7 steps) to 3.8 min (24 atoms, 120 k-points, 7 steps) on 16 vCPUs, summing to 15 min.", "r²SCAN single point (12 atoms, 256 k-points, light settings): 24 s on 4 vCPUs (Intel Xeon).", "r²SCAN single point, 80 runs (spin-polarised): from 11 s (12 atoms, 256 k-points, light settings) to 4.9 min (24 atoms, 240 k-points) on 16 vCPUs, summing to 72 min.", "r²SCAN single point with band energies, 2 runs (12 atoms, 480 k-points, spin-polarised): 3.1 min (bands at 311 k-points) and 3.5 min (bands at 310 k-points) on 16 vCPUs (Intel Xeon).", "Together these used 43 vCPU-hours."]}}